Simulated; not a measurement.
{"property": "adsorption energy", "adsorbate": "W(CO)6", "adsorbate_name": "hexacarbonyltungsten", "adsorbate_formula": "C6O6W", "surface": "bare anatase TiO₂(101)", "series": ["Adsorption of the metal carbonyls on bare anatase TiO₂(101), changing the metal", "Adsorption of compounds of W on bare anatase TiO₂(101), changing the ligands", "Adsorption of W(CO)6 on bare oxides, changing the oxide"], "definition": "The energy of the slab with one adsorbate, less those of the relaxed clean slab and the free adsorbate, so that a negative one means binding. It has no zero-point, thermal or spin–orbit term.", "method": "Plane-wave PAW DFT, with a dipole correction and Gaussian smearing of 0.01 eV, extrapolated to none. r²SCAN+rVV10 relaxed the slabs at a cutoff of 570 eV with the Γ point. rev-vdW-DF2, RPBE-D3, HSE06-D3 and ωB97M-V are self-consistent single points on those structures, at 510 eV (570 for ωB97M-V). D3 is the dftd3 library's, with zero damping for RPBE and Becke–Johnson damping for HSE06. The free adsorbate is in a box, at Γ, relaxed from a conformer that the learned potential OrbMol chose. The DFT code's cutoffs are the middle of a smooth edge, and its single points have its search for lower electronic states. The slab's runs have no spin, and that with the adsorbate was tested for a magnetic state.", "slab": "The slab was cut from the bulk crystal, with 4 corrugated layers, of which the lowest is held. Its back is bare and relaxed. Its cell has 96 O and 48 Ti, and one adsorbate on one side, which is 0.86 per nm².", "search": "The learned potential PET-MAD with D3 and another learned potential proposed poses from 240 starts and 64 further moves. DFT took a few steps in 10 trials, and went on to relax 4. The search was for the whole molecule, and didn't look for its reactions, whose products may lie much lower. Starts were put in contact, so a barrier may lie between the gas and a structure here.", "known_errors": "Against 25 measured energies of small molecules on bare MgO, TiO₂ and ZnO, r²SCAN+rVV10 passed our check. It missed them by 0.12 eV on average (20% of their mean), always binding too strongly, and changes between like cases by 0.08 eV (23%). The other methods' errors in the energies were 9% in rev-vdW-DF2, 17% in RPBE-D3, 24% in HSE06-D3 and 19% in ωB97M-V. None of those adsorbates had W, so this case counts as unchecked. In 76 adsorptions of molecules on silicon and, less often, its oxide and nitride, mostly weak ones, the mean differences from our values corrected to CCSD(T) were 8% (0.05 eV) for r²SCAN+rVV10, 10% for rev-vdW-DF2, 12% for ωB97M-V, 15% for RPBE-D3 and 17% for HSE06-D3. In 70 random cases, two searches that were at least as thorough as this one differed by over 0.05 eV in five (by up to 1.2 eV, or about 50%), and in a sixth only one of them found a minimum with the molecule whole. So a lower structure is missed in a few per cent or more. In 25 cases, 1.3 to 2 times the area moved the energy by 0.02 eV on average (1%), and 0.19 at most. In 27 cases on nine crystalline faces, a slab half as thick again moved it by 0.01 eV on average (1%) and 0.08 at most, but on rutile TiO₂(110) the thickness moved it by up to 0.3 eV (12%).", "adsorption_energy_eV": {"r²SCAN+rVV10": -0.89, "rev-vdW-DF2": -0.61, "RPBE-D3": -0.56, "HSE06-D3": -0.99, "ωB97M-V": -0.93}, "agreement": "The 5 functionals agree on the sign. They span 0.43 eV, or 48% of r²SCAN+rVV10's value.", "log10_of_the_desorption_rate_per_s": {"about": "Only an estimate, which takes the binding energy for the barrier. Its prefactor of 1e16 per second is assumed, and could be off by two or three powers of ten. Each 0.1 eV of error in the energy is about another, and r²SCAN+rVV10 mostly binds too strongly, so the true rate is probably higher, and may lie outside the range. A reaction may come first.", "150 °C": {"r²SCAN+rVV10": 5, "range_over_the_functionals": [4, 9]}, "300 °C": {"r²SCAN+rVV10": 8, "range_over_the_functionals": [7, 11]}}, "in_r²SCAN+rVV10": {"geometry": {"about": "A bond here is a distance within 0.4 Å of the sum of two covalent radii, or 0.3 Å with H.", "binding": "2 of its O are each bonded to 1 Ti of the surface.", "bonds_to_the_surface": {"adsorbate O (which had bonds to 1 C) to surface Ti (which had bonds to 5 O)": {"ang": [2.57, 2.57], "bond_index_ICOBI": [0.1, 0.1]}}, "height_of_its_lowest_O_over_the_outermost_O_ang": 1.6, "its_most_changed_bonds_free_and_adsorbed_ang": {"W–C": [[2.048, 2.024], [2.048, 2.024], [2.048, 2.063], [2.048, 2.061]]}, "largest_move_in_the_slab_but_for_H_ang": {"O": 0.04}, "shortest_distance_to_its_periodic_images_ang": 6.36}, "parts_of_the_energy_eV": {"straining_the_slab": 0.03, "straining_the_adsorbate": 0.06, "between_its_periodic_images_without_the_slab": -0.01, "joining_the_two_in_those_shapes": -0.97}, "rVV10's_term_within_the_whole_eV": -0.47, "bader_charges_e": {"net_on_the_adsorbate's_atoms": 0.01, "at_its_closest_bonds_before_and_after": {"adsorbate O (which had bonds to 1 C)": [-1.17, -1.21], "surface Ti (which had bonds to 5 O)": [2.29, 2.31]}}, "dipole_of_the_free_adsorbate_debye": 0.0, "shift_of_the_vacuum_level_on_adsorption_eV": -0.62, "other_relaxed_structures": [{"binding": "3 of its O are each bonded to 1 Ti of the surface; 1 of its C is bonded to 1 O of the surface.", "closest_bonds": ["adsorbate O (which had bonds to 1 C) to surface Ti (which had bonds to 5 O), 2.02 Å", "adsorbate C (which had bonds to 1 O and 1 W) to surface O (which had bonds to 2 Ti), 1.35 Å"], "energy_from_the_same_zero_eV": -0.56}], "structure": {"about": "In Å, from the slab's nearest atom, with z along the outward normal.", "cell_ang": [[11.325, 0.0, 0.0], [0.0, 10.247, 0.0], [0.0, 0.0, 34.0]], "adsorbate": ["W 1.90 0.86 4.31", "C 1.90 2.50 3.06", "O 1.90 3.47 2.45", "C 0.56 -0.13 3.16", "O -0.11 -0.75 2.45", "C 0.39 1.79 5.37", "O -0.46 2.29 5.94", "C 3.23 -0.13 3.16", "O 3.90 -0.75 2.45", "C 3.40 1.79 5.37", "O 4.25 2.29 5.94", "C 1.90 -0.66 5.68", "O 1.90 -1.50 6.46"], "nearest_atoms_of_the_slab": ["Ti 0.00 0.00 0.00", "Ti 3.79 0.00 0.00", "O 0.01 1.63 0.85", "O 3.78 1.63 0.85", "O 5.68 -0.49 0.17", "O -1.89 -0.49 0.17", "Ti 1.90 5.12 0.01", "O 1.90 -0.49 0.20", "O 1.90 3.18 -0.58", "O 0.00 4.62 0.20", "O 3.79 4.62 0.20", "O 0.01 -1.95 -0.56", "O 3.78 -1.95 -0.56", "O 1.90 6.74 0.87", "Ti 3.78 2.79 -0.58", "Ti 0.01 2.79 -0.58", "O -1.88 -3.52 0.85", "O 5.67 -3.52 0.85", "Ti -1.88 -2.34 -0.57", "Ti 5.67 -2.34 -0.57"]}}, "orbital_levels_from_the_vacuum_eV": {"about": "A thin slab's edges differ from a thick crystal's, and may be those of either face. An empty level within 1.2 eV of the vacuum is left out.", "r²SCAN+rVV10": {"clean_slab_over_the_whole_zone": {"highest_filled": -7.73, "lowest_empty": -4.96}, "free_adsorbate": {"highest_filled": -6.6, "lowest_empty": -2.74}, "clean_slab_on_the_mesh": {"highest_filled": -7.85, "lowest_empty": -4.96}, "with_the_adsorbate_on_the_mesh": {"highest_filled": -6.69, "lowest_empty": -4.35, "shares_of_those_on_the_adsorbate": [0.99, 0.0]}}, "HSE06": {"clean_slab_over_the_whole_zone": {"highest_filled": -8.46, "lowest_empty": -4.55}, "free_adsorbate": {"highest_filled": -6.92, "lowest_empty": -2.38}, "clean_slab_on_the_mesh": {"highest_filled": -8.58, "lowest_empty": -4.55}, "with_the_adsorbate_on_the_mesh": {"highest_filled": -7.0, "lowest_empty": -3.95, "shares_of_those_on_the_adsorbate": [0.99, 0.0]}}}, "runs_below": "They are those on the slab with its adsorbate, and any that ran out of memory. The references' had like inputs, and are left out with their warnings. The first steps were stopped after six on purpose, which the DFT code can call a failure.", "run_times": ["relaxations with a learned potential, and not DFT (157 atoms): 47 s on one shared H100.", "search for poses with the learned potential PET-MAD-S 1.6.0 and D3 (157 atoms): 2,844 s on 16 vCPUs (AMD EPYC).", "r²SCAN+rVV10 first steps from several poses in the DFT code, 3 runs (157 atoms): 296 to 630 s each on 8 vCPUs (AMD EPYC).", "r²SCAN+rVV10 relaxation, 4 runs (157 atoms): 51 to 217 s each on 8 vCPUs (AMD EPYC).", "r²SCAN+rVV10 single point, 3 runs (157 atoms): 343 to 591 s each on 8 vCPUs (AMD EPYC, Intel Xeon).", "rev-vdW-DF2 and RPBE single points (157 atoms): 78 s on 8 vCPUs (AMD EPYC).", "HSE06 single point (157 atoms): 25 s on one H200.", "ωB97M-V single point (157 atoms): 31 s on one H200."]}